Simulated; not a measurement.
{"formula": "AuGe2SiP4", "space_group": "Fmm2", "property": "electric field gradients and quadrupole couplings", "method": {"name": "r²SCAN", "program": "dft", "known_error": "These runs use's own PAW data, which differ from the ground state's."}, "notes": ["The gradients are for atoms at rest. Vzz is the tensor's principal value of largest size. A coupling is the size of eQVzz/h, for the isotope's tabulated quadrupole moment Q (Stone, IAEA, INDC(NDS)-0833, 2021). A site's number counts its element's sites in the structure's order.", "Spin–orbit coupling is left out, which can move the gradients at and beside Au. In our tests it moved some heavy elements' by next to nothing, and Bi's in Bi₂Se₃ by over half."], "caution": "Some of these results are doubtful; see the notes after them.", "structure": {"cell": {"a": 7.658, "b": 8.197, "c": 10.26}, "sites": [["Au", "4a", 0, 0, 0], ["Ge", "8b", 0.25, 0.25, 0.2473], ["Si", "4a", 0, 0, 0.5044], ["P", "8c", 0, 0.2376, 0.3871], ["P", "8d", 0.239, 0, 0.632]], "relaxed_in": "r²SCAN", "starting_structure": "a calculated one from the Alexandria database"}, "values": {"sites": {"Au": {"Vzz_1e21_V_per_m2": -7.98, "asymmetry": 0.63, "Vzz_axis": "along a", "isotope": "197Au", "quadrupole_coupling_size_MHz": 106, "highest_NQR_line_MHz": 56.1}, "Ge": {"Vzz_1e21_V_per_m2": -1.8, "asymmetry": 0.93, "isotope": "73Ge", "quadrupole_coupling_size_MHz": 8.51, "highest_NQR_line_MHz": 1.31}, "Si": {"Vzz_1e21_V_per_m2": -0.7, "asymmetry": 0.84}, "P1": {"Vzz_1e21_V_per_m2": -4.58, "asymmetry": 0.15}, "P2": {"Vzz_1e21_V_per_m2": -6.18, "asymmetry": 0.9}}}, "ground_state": {"method": "r²SCAN", "program": "dft", "energy_above_hull_meV_per_atom": 97, "magnetic_order": "none"}, "notes_on_the_results": {"notes": ["By Löwdin's projections in the DFT code, Au's d orbitals hold 9.64 electrons, and dxy + dx²−y² − (dxz + dyz)/2 − dz² is +0.01, with z along the axis of Vzz. These counts move charge from anions to cations, so they compare only between sites with like neighbours, and to about 0.03 electron. A positive imbalance makes Vzz more positive, but uneven p orbitals, which aren't counted, often outweigh it.", "The gradient at Au is less sure than the known error says. Those of linear gold(I) were 11 to 38% too small, and those of square-planar gold(III) up to 1.9 mm/s off, most of all where the measured one is near zero.", "At Ge, Si, P1 and P2, a coarser mesh of k-points may change the gradient by up to a quarter, or by 0.04 × 10²¹ V/m² where it is small.", "Where the asymmetry is near 1, Vzz's sign and axis say little."]}, "run_times": {"this_property": ["r²SCAN single point with electric field gradients (8 atoms, 2,400 k-points): 3.4 min on 4 vCPUs (Intel Xeon).", "r²SCAN single point with electric field gradients on a coarser k-mesh as a check (8 atoms, 12×12×12 k-mesh): 87 s on 4 vCPUs (Intel Xeon).", "r²SCAN single point (8 atoms, 600 k-points): 30 s on 4 vCPUs (Intel Xeon).", "Together these used 22 vCPU-minutes."]}}